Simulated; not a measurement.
{"formula": "EuMnI4", "space_group": "P2/m", "property": "refractive index and optical absorption", "method": {"name": "r²SCAN+U+rVV10 by independent particles, moved to HSE06's gap, without excitons, local fields, phonons or spin–orbit coupling", "program": "dft", "known_error": "We have no test on magnets, and in our tests on 54 other crystals with direct gaps over 1.2 eV, it missed the refractive index measured below the gap by 3% on average."}, "notes": ["Spin–orbit coupling, which is left out, narrows the band gap by an estimated 0.23 eV, and may move the onsets by as much.", "The onsets share the error of HSE06's gap. In our tests on three rock-salt chalcogenides of divalent europium, HSE06's gap was 1 to 1.5 eV narrower than the measured one, and we have no test on its other compounds.", "The remaining notes are on the crystal's structure and ground state.", "r²SCAN can make the volume of a compound of divalent Eu 5% too small.", "r²SCAN puts europium's filled 4f states too high, so the real gap may be much wider than r²SCAN's.", "With spin–orbit coupling a gap in r²SCAN+U+rVV10 is usually too narrow, so it needn't be nearer the real one than the gap without.", "r²SCAN+U+rVV10 can choose the wrong magnetic order, or give one to a crystal that really has none."], "caution": "The crystal's structure or ground state is in some doubt; see the notes after the results.", "structure": {"cell": {"a": 6.918, "b": 4.338, "c": 7.695, "beta": 89.35}, "sites": [["Eu", "1a", 0, 0, 0], ["Mn", "1f", 0, 0.5, 0.5], ["I", "2m", 0.2418, 0, 0.6428], ["I", "2n", 0.2625, 0.5, 0.1917]], "relaxed_in": "r²SCAN+U+rVV10 (U = 1.7 eV on Mn)", "starting_structure": "a calculated one, made by putting other elements into a structure from the Materials Project or the Crystallography Open Database and relaxing it with the learned potential PET-OMat"}, "values": {"refractive_index_at_long_wavelengths": 2.0, "electronic_permittivity": 3.99, "refractive_index_at_589_nm": 2.08, "refractive_index_at_589_nm_by_polarisation": {"nearly perpendicular to the bc plane": 2.0, "at 3° from c": 2.12, "along b": 2.13}, "birefringence_at_long_wavelengths": 0.075, "birefringence_at_589_nm": 0.128, "abbe_number": null, "onset_of_direct_absorption_at_1_per_μm_eV": 2.6, "onset_above_band_gap_eV": 0.03, "onset_of_direct_absorption_at_10_per_μm_eV": 3.21, "direct_absorption_at_589_nm_per_μm": 0, "efficiency_of_an_ideal_solar_cell_0.5_μm_thick_by_direct_absorption_percent": 10.3}, "ground_state": {"method": "r²SCAN+U+rVV10", "program": "dft", "energy_above_hull_meV_per_atom": 33, "magnetic_order": "antiferromagnetic", "kind_of_order_is_decided_in_this_method": false}, "notes_on_the_results": {"notes": ["Every transition is moved up by 1.82 eV, which makes the least direct gap 2.59 eV, as in HSE06. That is also its band gap, to within 0.02 eV.", "The transition across r²SCAN+U+rVV10's least direct gap is weak: its Kane energy 2|p|²/m is 0.05 eV, as a mean over polarisations. The first transition at that point whose mean Kane energy is 1 eV or more lies 2.85 eV higher.", "Some polarisation reaches 1 per μm at 2.59 eV, and at 2.94 eV all of them do, a spread of 0.35 eV. The first polarisation lies along b and the last along a, 90° apart.", "Up to 10 eV, the mean ε₂, smoothed by 0.1 eV, has peaks of 1.1 at 3.2 eV and 7.2 at 9.2 eV.", "The mean index rises by 0.1436 from 656 to 486 nm, for an Abbe number of 7.5, which doesn't count, since the crystal absorbs at or near those wavelengths.", "Sunlight (AM1.5G) offers 5.3 mA/cm² above the band gap of 2.57 eV, of which a film 500 nm thick on a mirror, with no reflection at its front, absorbs 4.9. With only the radiative loss of a perfect absorber with that gap, a film's efficiency would be 10.3%. That is as uncertain as the absorption near the edge.", "The shift exceeds the gap that it corrects, so the strength of the absorption near the edge is uncertain. Where that absorption is strong, the index is uncertain too, even at long wavelengths. In a magnet one shift for all transitions is crude, and those within an ion's own shell, which colour many such crystals, are missing. Local fields would lower the index and the absorption most for light polarised perpendicular to its layers. In our tests on four layered semiconductors, that index less the one within the layers was 0.2 to 0.6 too high, so a large birefringence may be half the real one, and a small one many times too small or of the wrong sign. If p, d or f levels of I form a band edge, spin–orbit coupling mixes them, which can brighten a weak or forbidden transition, though not one that parity forbids, and can shrink the spread between polarisations. r²SCAN+U+rVV10 misplaces the f levels of Eu, so the transitions from or to them are unreliable.", "The remaining notes are on the crystal's structure and ground state.", "The magnetic order is undecided, since the lowest states are too close to rank with confidence."]}, "run_times": {"this_property": ["HSE06 single point with band energies (12 atoms, 18 k-points, bands at 8 k-points, spin-polarised): 46 s on 16 vCPUs (Intel Xeon).", "r²SCAN+U+rVV10 single point with independent-particle optics (12 atoms, 98 k-points, 212 bands, k·p interpolation between the k-points, spin-polarised): 2.5 min on 16 vCPUs (Intel Xeon).", "r²SCAN+U+rVV10 single point with independent-particle optics (12 atoms, 98 k-points, 1 k-point for the optics, 56 empty bands, spin-polarised): 1.9 min on 16 vCPUs (Intel Xeon).", "Together these used 82 vCPU-minutes."]}}